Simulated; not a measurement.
{"formula": "Mg2Pd6BP", "space_group": "P-1", "property": "orbital make-up of the electronic states", "method": {"name": "r²SCAN, with Löwdin's projections of the states", "program": "our DFT code", "known_error": "In our tests on 61 crystals, our DFT code and VASP agreed within 0.05 eV on a centre and 1 point on a share nine times in ten, but another choice of orbitals often changes a share by 10 to 60% of itself, and typically moves a centre by 0.1 eV, or by 0.3 for an early metal's d and 0.7 for a metal's p."}, "notes": ["Our DFT code projects the states on free atoms' orbitals, made orthogonal by Löwdin's method, and our own script averages over energy, so counts and shares are approximate.", "A shell's centre is the mean energy of the middle 80% of its filled states, over all its element's atoms, and its marks are the means around their 10% and 90% points. Its count includes its share of the bonds, so a formally empty shell has one too.", "Energies are from the Fermi level, and states are counted down to −12 eV, or −17 for B 2p and P 3p. A shell may have gaps between its marks, so its centre is a mean and needn't be a level. Weight in a distant band can pull a mark far out, and the centre too.", "Densities of states are of both spins, and are converged to about 5%, except beside narrow peaks and in dips. Those at the Fermi level are averaged over about 0.1 eV, so beside a steep edge they take in its tail.", "The rest of the states lies in shells that aren't named, such as most elements' outer s, or in no orbital, as between the atoms. Most metals' empty p shells aren't projected on, so their neighbours' counts and shares take in part of that weight."], "structure": {"cell": {"a": 5.508, "b": 5.607, "c": 5.636, "alpha": 72.58, "beta": 67.06, "gamma": 74.03}, "sites": [["Mg", "2i", 0.2201, 0.2814, 0.2985], ["Pd", "2i", 0.1495, 0.3319, 0.8311], ["Pd", "2i", 0.2706, 0.8603, 0.6697], ["Pd", "2i", 0.3112, 0.8046, 0.1704], ["B", "1a", 0, 0, 0], ["P", "1h", 0.5, 0.5, 0.5]], "relaxed_in": "r²SCAN", "starting_structure": "a calculated one from the Alexandria database"}, "values": {"filled_shells": {"Pd 4d": {"electrons_per_atom": 9.3, "centre_eV": -3.51, "lower_mark_eV": -5.6, "upper_mark_eV": -1.9}, "B 2p": {"electrons_per_atom": 2.5, "centre_eV": -4.72, "lower_mark_eV": -6.8, "upper_mark_eV": -1.0}, "P 3p": {"electrons_per_atom": 3.7, "centre_eV": -5.12, "lower_mark_eV": -7.0, "upper_mark_eV": -1.0}}, "states_at_the_fermi_level_per_eV_per_atom": 0.35, "mean_states_per_eV_per_atom_in_ranges_from_the_fermi_level": {"−1.5 to 0 eV": 0.3, "−0.3 to 0 eV": 0.3, "0 to 0.3 eV": 0.31, "0 to 1.5 eV": 0.3}, "shares_at_the_fermi_level_percent": {"Pd 4d": 40, "P 3p": 18, "B 2p": 10, "the rest": 32}, "states_at_the_fermi_level_per_eV_per_atom_of_its_element": {"Pd 4d": 0.23, "B 2p": 0.36, "P 3p": 0.62}}, "ground_state": {"method": "r²SCAN", "program": "our DFT code", "energy_above_hull_meV_per_atom": 84, "magnetic_order": "none"}, "notes_on_the_results": {"notes": ["Within 1.5 eV of the Fermi level the density of states, per eV and atom and averaged over about 0.1 eV, is highest (0.55) at the lower end of that range. Within 1.5 eV of the Fermi level it is lowest (0.24) at +1.35 eV."]}, "run_times": {"this_property": ["Our DFT code, r²SCAN single point with density of states (10 atoms, 7×7×7 k-mesh, 13×13×13 k-mesh for the density of states): 57 s on 16 vCPUs (AMD EPYC)."]}}